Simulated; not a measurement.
{"formula": "TiRhSb", "space_group": "F-43m", "property": "large polarons", "method": {"name": "r²SCAN, by Fröhlich's model and Feynman's solution of it, from the band masses, the Born charges and the vibrations at Γ", "program": "dft", "known_error": "In our tests on six simple semiconductors and halides, the electrons' coupling lay within 20% of the value that follows from measurements in five (listed by Devreese, arXiv:cond-mat/0004497) and was half of it in CuCl (whose measured phonon we took from memory), and holes, edges of d or f bands and compounds of Pb, Bi or Po weren't tested."}, "notes": ["Spin–orbit coupling is left out. Where an edge is made of the levels of Sb, other than s levels, it can change that carrier's mass severalfold, and the other values change with the mass.", "Masses are in electron masses, at the polar phonons' energy from each band edge, and α is the Fröhlich coupling. The model leaves out short-range forces, which can trap a carrier whatever its α."], "caution": "Some of these results are doubtful; see the notes after them.", "values": {"electron_frohlich_coupling": 0.314, "electron_polaron_binding_meV": 11, "electron_polaron_mass_m_e": 0.72, "hole_frohlich_coupling": 0.387, "hole_polaron_binding_meV": 13, "hole_polaron_mass_m_e": 0.99, "mean_longitudinal_polar_phonon_meV": 34}, "structure": {"cell": {"a": 6.105}, "sites": [["Ti", "4a", 0, 0, 0], ["Rh", "4c", 0.25, 0.25, 0.25], ["Sb", "4b", 0.5, 0.5, 0.5]], "relaxed_in": "r²SCAN", "starting_structure": "a calculated one from the Materials Cloud three-dimensional crystals database, as copied in the data set Massive Atomic Diversity"}, "ground_state": {"method": "r²SCAN", "program": "dft", "energy_above_hull_meV_per_atom": 0, "magnetic_order": "none"}, "notes_on_the_results": {"notes": ["ε∞ is 17.30 and ε₀ is 25.7, and 1/ε∞ − 1/ε₀, as a mean over directions, is 0.0189. The longitudinal polar modes that screen most lie at about 35 meV.", "Electrons, at X: the conductivity mass is 0.68, and α uses ⟨√m⟩² = 0.70. Summed over the polar modes, α is 0.31, and with a mean phonon of 34 meV the length √(ħ/2mω) is 12.6 Å. The polaron is bound by 10.9 meV, and its mass is 0.72.", "Holes, at Γ: the conductivity mass is 0.93, and α uses ⟨√m⟩² = 1.1, over 3 bands. Summed over the polar modes, α is 0.39, and with a mean phonon of 34 meV the length √(ħ/2mω) is 10.2 Å. The polaron is bound by 13.4 meV, and its mass is 0.99. By direction and band, the masses run from about 0.28 to 5.2 or more, so one mass stands for them only roughly.", "Each band within 0.12 eV of an edge is calculated out to 0.4 Å⁻¹ from it, and interpolated smoothly between the calculated directions. The conductivity mass is from the carriers' mean squared speed in those bands, by Boltzmann's weights. Their kT is set to two fifths of the phonons' energy, so that a parabolic band's current would be carried at that energy.", "For the coupling and the range of masses, a band is taken as a parabola in each direction, which understates α and the polaron's mass where it flattens further out. Where it doesn't reach the phonons' energy, the parabola is fitted where it comes nearest to that, and is rough. In the coupling, a split-off band counts by its Boltzmann factor at 300 K, or is left out if it's over 0.04 eV away and flat in some direction. A polaron's mass is the conductivity mass times the factor that Feynman's whole solution gives for the ellipsoid that best fits its band.", "With so narrow a calculated gap, ε∞ and a light band's mass can be far off, and the polarons' values with them.", "The remaining notes are on the crystal's structure and ground state.", "Without spin–orbit coupling, a narrow gap in r²SCAN of a compound of Sb, Te, Hg or Tl can be too wide as well as too narrow."]}, "run_times": {"this_property": ["r²SCAN DFPT Γ-point phonons, permittivity and Born charges with their ground state (3 atoms, 7×7×7 k-mesh, 8×8×8 k-mesh for the field's response in a reduced basis): 67 s on 4 vCPUs (AMD EPYC).", "r²SCAN single point with band energies, 2 runs (3 atoms, 7×7×7 k-mesh): 4 s (bands at 56 k-points) and 4 s (bands at 49 k-points) on 4 vCPUs (AMD EPYC).", "Together these used 5.0 vCPU-minutes."]}}